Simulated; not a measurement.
{"formula": "ZrIrAl5", "space_group": "P4/mmm", "property": "plasma frequency and Fermi velocity", "method": {"name": "r²SCAN", "program": "The DFT code and BoltzTraP2 26.3.1", "known_error": "In our tests on 28 metals, its plasma frequencies missed the measured ones by 13% in the median and were mostly too high, most of all in the magnets Fe and FeSn, at 1.7 and 2.6 times the measured."}, "notes": ["BoltzTraP2 interpolated the bands from 405 irreducible k-points. The sums over the Fermi surface are at 300 K, without spin–orbit coupling. The plasma frequency is Drude's, unscreened. All electrons are taken to have one mean free path λ, which isn't calculated. Correlations that make electrons heavier are left out."], "structure": {"cell": {"a": 4.194, "c": 6.761}, "sites": [["Zr", "1a", 0, 0, 0], ["Ir", "1b", 0, 0, 0.5], ["Al", "1c", 0.5, 0.5, 0], ["Al", "4i", 0, 0.5, 0.2986]], "relaxed_in": "r²SCAN", "starting_structure": "a calculated one from the Alexandria database"}, "values": {"plasma_frequency_eV": 5.35, "rms_fermi_velocity_1e5_m_per_s": 7.71, "resistivity_times_mean_free_path_1e-16_ohm_m2": 13.8, "lowest_plasma_frequency_eV": 4.39, "highest_plasma_frequency_eV": 5.77, "resistivity_times_mean_free_path_along_best_axis_1e-16_ohm_m2": 11.9, "resistivity_times_mean_free_path_along_worst_axis_1e-16_ohm_m2": 20.1}, "ground_state": {"method": "r²SCAN", "program": "dft", "energy_above_hull_meV_per_atom": 20, "magnetic_order": "none"}, "notes_on_the_results": {"notes": ["The plasma frequency is 5.77 eV in the ab plane and 4.39 along c, with a root mean square of 5.35. On their own k-mesh, these sums have 0.31 states per eV and atom at the Fermi level.", "The resistivity times λ is 11.9 × 10⁻¹⁶ Ω m² in the ab plane and 20.1 along c, with a harmonic mean of 13.8."]}, "run_times": {"this_property": ["r²SCAN single point with band energies, 2 runs (7 atoms, 384 k-points): 11 s (bands at 75 k-points) and 11 s (bands at 168 k-points) on 4 vCPUs (AMD EPYC).", "r²SCAN single point with band energies, 3 runs (7 atoms, 384 k-points): from 6 s to 6 s (both of those: bands at 320 k-points) on 16 vCPUs (AMD EPYC), summing to 18 s.", "BoltzTraP2, band interpolation and Boltzmann transport, 3 runs (7 atoms, 4 bands): from 8 s (75 irreducible k-points) to 11 s (405 irreducible k-points) on 4 vCPUs (AMD EPYC), summing to 27 s.", "Together these used 8.1 vCPU-minutes."]}}